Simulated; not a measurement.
{"formula": "Mg2C3", "space_group": "Pnnm", "property": "spin–orbit splittings at the band edges", "method": {"name": "r²SCAN with spin–orbit coupling", "program": "dft", "known_error": "In our tests on 11 semiconductors with no atom heavier than tellurium, r²SCAN's split-off energies were typically 5% under the measured ones (in Carrier and Wei, arXiv:cond-mat/0403409), while its gaps are usually too narrow, and its spin splittings have had only one test against measurement (Sakano et al., arXiv:1205.3005)."}, "notes": ["The bands, and so the gap, were made self-consistent with spin–orbit coupling, with no atom moved.", "The crystal has an inversion, which with time reversal keeps every level twofold, so no band's spins are split.", "Coordinates of k are in the reciprocal axes of the conventional cell.", "The remaining notes are on the crystal's structure and ground state.", "The gap in r²SCAN is typically 20 to 30% too narrow, by our tests."], "values": {"r²SCAN_gap_without_the_coupling_eV": 1.98, "r²SCAN_gap_with_the_coupling_eV": 1.98, "valence_top_at": "Γ", "conduction_bottom_at": "near k = (0, 0, 0.48)", "valence_spin_splitting_meV": 0, "valence_spin_splitting_coefficient_α_eV_Å": 0, "conduction_spin_splitting_meV": 0, "conduction_spin_splitting_coefficient_α_eV_Å": 0}, "structure": {"cell": {"a": 5.263, "b": 6.401, "c": 3.718}, "sites": [["Mg", "4g", 0.3917, 0.209, 0], ["C", "2a", 0, 0, 0], ["C", "4g", 0.207, 0.8827, 0]], "relaxed_in": "r²SCAN", "starting_structure": "a calculated one from the Materials Project"}, "ground_state": {"method": "r²SCAN", "program": "dft", "energy_above_hull_meV_per_atom": 59, "magnetic_order": "none"}, "notes_on_the_results": {"notes": ["Without the coupling, neither edge is a threefold level that lies clear of the other bands, so no split-off energy is given."]}, "run_times": {"this_property": ["r²SCAN+SOC single point with band energies (10 atoms, 72 k-points, with a search for the band edges): 53 s on 16 vCPUs (Intel Xeon)."]}}